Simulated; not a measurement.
{"formula": "Mg2ZnSe2S", "space_group": "Cmc2_1", "property": "point defect", "of": {"defect": "Li on Zn's site"}, "method": {"name": "r²SCAN supercell at one k-point, searched from several starting structures in PBEsol, corrected for its size, and set against HSE06's band edges", "program": "VASP 6.6.1, with our DFT code for the band edges and the permittivity, and pydefect 0.10.1 for the correction", "known_error": "Twenty-four acceptors' levels were 0.26 eV from measured ones on average, and mostly too deep, and localised holes were up to 0.8 eV too deep; formation energies were 0.5 eV off for Schottky and Frenkel pairs, nearly all in halides, and a like calculation of neutral oxygen vacancies was 0.8 eV off."}, "notes": ["Charges from +1 to −1 were calculated, in a supercell of 48 atoms whose images lie 9.6 Å apart. There, at one mean-value k-point, away from Γ, VASP relaxed ten defect structures with PBEsol, and then, with r²SCAN, the best at each charge that the defect held. A relaxation stops, often at its first step in the second functional, once it is predicted to gain under 4 meV more in the first or 8 meV in the second, and that gain is counted. One that runs out of steps may have up to 50 meV left. The size correction (after Kumagai and Oba) uses a static permittivity of 7.2 to 7.8 by axis.", "The remaining notes are on the crystal's structure and ground state.", "The gap in r²SCAN is typically 20 to 30% too narrow, by our tests."], "caution": "Some of these results are doubtful; see the notes after them.", "structure": {"cell": {"a": 12.335, "b": 7.063, "c": 6.575}, "sites": [["Mg", "8b", 0.1598, 0.1744, 0], ["Zn", "4a", 0, 0.3483, 0.4813], ["Se", "8b", 0.1596, 0.1752, 0.6086], ["S", "4a", 0, 0.3472, 0.1233]], "relaxed_in": "r²SCAN", "starting_structure": "a calculated one from the Alexandria database"}, "values": {"host_band_gap_eV": 3.53, "stable_charges": [0, -1], "further_charges_may_be_stable": true, "transition_levels": [{"charges": "0/-1", "above_valence_band_eV": 0.86, "below_conduction_band_eV": 2.67, "kind": "hole localised at the defect"}], "formation_energy_with_fermi_level_at_valence_band_top_eV": {"+1": 1.86, "0": 1.0, "-1": 1.86}, "formation_energy_with_fermi_level_in_mid_gap_eV": 0.09, "growth_for_these_energies": {"favours_the_defect": "most", "chemical_potentials_from_elements_at_0_K_eV": {"Li": -2.13, "Zn": -1.67}, "in_equilibrium_with": ["the phases into which the crystal would decompose, in its place", "solid MgSe from the Materials Project", "solid ZnSe from the Materials Project", "solid Li₂Se from the Materials Project", "solid MgSe₂ from the Materials Project"]}, "unpaired_electrons": {"0": 1, "-1": 0}, "capture_of_a_carrier": {"charge_before": 0, "captures": "electron", "zero_phonon_line_eV": 2.67, "relaxation_energy_eV": 0.69, "mean_phonon_energy_meV": 30, "huang_rhys_factor": 23.1, "classical_barrier_to_nonradiative_capture_eV": 1.44, "emission_peak_if_radiative_eV": 1.99, "emission_width_at_300_K_eV": 0.47}}, "ground_state": {"method": "r²SCAN", "program": "our DFT code", "energy_above_hull_meV_per_atom": 30, "magnetic_order": "none"}, "notes_on_the_results": {"notes": ["Aligned by the mean electrostatic potential, HSE06's valence-band top lies 0.38 eV below r²SCAN's, and its conduction-band bottom 0.04 eV above r²SCAN's, whose gap is 3.12 eV with the supercell's settings. Unless it is said below, a deep level stays put while those edges move, so its depth changes by that edge's shift.", "At the level (0/−1) the hole is localised on a single Se (one with 1 Li and 3 Mg neighbours). Its energy is taken from the orbital that it empties, in the distorted cell with that orbital filled, since r²SCAN would spread it out, and moves with the valence-band top from r²SCAN to HSE06. It isn't known whether the defect can turn positive, since no starting structure put a second hole into the first one's distortion.", "At a charge of −1, it has 2 S at 2.41 Å and 2 Se at 2.52 Å, where Zn had 2 S at 2.35 Å and 2 Se at 2.46 Å. At a charge of 0 the defect has the localised hole. 75% of its orbital is on one Se. The Se's 3 bonds to Mg, of 2.52 Å, lengthen by between 0.09 and 0.12 Å, and its bond to Li, of 2.52 Å, lengthens by 0.51 Å. The Se moves 0.34 Å relative to those neighbours.", "These energies put the crystal 30 meV per atom above its competing phases of other formulas, so it is taken as level with them, which narrows the chemical potentials' range or fixes them.", "At a charge of 0 the defect can capture an electron from the conduction-band bottom, which frees 2.67 eV. The atoms then move, by 3.8 amu^½ Å in mass-weighted distance, and give 0.69 eV to phonons, so the emission peaks at 1.99 eV. Of that relaxation, 0.14 eV is the correction for the cell's size, mostly for the ions' polarisation beyond it. The motion and its forces are only those within the cell. By the forces that set off that motion, the phonons' mean energy is 30 meV, and so the Huang–Rhys factor is 23. That makes the band 0.34 eV wide at half its height in the cold, and 0.47 eV at 300 K. The two states' parabolas cross 1.4 eV up, which is the classical barrier to capture without light. Any error in HSE06's gap passes into these energies. Stiff modes rule the phonons' mean energy, so the Huang–Rhys factor is a lower bound. In our tests in GaN, this method's emission peaks were 0.15 to 0.9 eV too low.", "With the Fermi level less than 1.67 eV below the conduction-band bottom its energy is below zero, so it would form until it had pushed the Fermi level back.", "Only the nearest neighbours are listed, so longer bonds may be left out. HSE06 often makes so wide a gap too narrow, by a few tenths of an eV or, in the widest, by over 2 eV, so levels may lie further from one edge or both than is given, and one just inside the true gap may be missed. The edges' error also passes into the formation energies of charged states, and of those with a shallow or localised carrier."]}, "run_times": {"this_property": ["Our DFT code, r²SCAN single point (12 atoms, 36 k-points): 10 s on 4 vCPUs (AMD EPYC).", "Our DFT code, HSE06 single point (12 atoms, 3×3×3 k-mesh): 38 s on 16 vCPUs (AMD EPYC).", "Our DFT code, r²SCAN single point with band energies (12 atoms, 64 k-points, bands at 4 k-points): 14 s on 4 vCPUs (AMD EPYC).", "Our DFT code, r²SCAN DFPT Γ-point phonons, permittivity and Born charges with their ground state (12 atoms, 36 k-points, further k-points of its own for the field's response): 40 s on 16 vCPUs (AMD EPYC).", "pydefect, finite-size charge corrections, 16 runs: 2 to 5 s each on 4 vCPUs (AMD EPYC), summing to 50 s.", "Its runs, timed or not, include those on the perfect crystal, and any on an element, but not those behind its hull of competing phases."]}}